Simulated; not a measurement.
{"formula": "CrRh5Pd2", "space_group": "I4/mmm", "property": "Bader charges", "method": {"name": "r²SCAN, with Bader's analysis of the density", "program": "our DFT code", "known_error": "In our tests on over 100 crystals, our DFT code's and VASP's mean charges of an element differed by 0.01 e in the median, and by about 0.3 e at most, in perchlorates, where our DFT code's match a calculation with all the electrons."}, "notes": ["Sites are numbered by element in the order of the structure's list, and are given only where an element's atoms differ by 0.05 e or more.", "A Bader charge is not an oxidation state: in a salt it's usually smaller, and in an alloy it also counts how the atoms share the space.", "Our own script averages the atoms' charges, and gives any maximum of the density on a bond between two like atoms of a non-metal or metalloid to those atoms.", "Electrons between the atoms, as in an electride, count as an atom's unless the density has a maximum there.", "The remaining notes are on the crystal's structure and ground state.", "r²SCAN puts the magnetic metals Cr, Fe and Co too low in energy beside many of their compounds, so one that has been made can seem unstable, most of all where that element is among its competing phases.", "r²SCAN can give a metal moments that are too large, or that the real one lacks, and can choose the wrong order."], "values": {"mean_charges_e": {"Cr": 1.05, "Rh": -0.17, "Pd": -0.09}, "charges_of_unlike_sites_e": {"Rh1": -0.23, "Rh2": -0.16}, "mean_basin_volumes_Å3": {"Cr": 9.4, "Rh": 14.6, "Pd": 14.5}}, "structure": {"cell": {"a": 3.804, "c": 15.379}, "sites": [["Cr", "2a", 0, 0, 0], ["Rh", "2b", 0, 0, 0.5], ["Rh", "8g", 0, 0.5, 0.1194], ["Pd", "4e", 0, 0, 0.251]], "relaxed_in": "r²SCAN", "starting_structure": "a calculated one from the Alexandria database"}, "ground_state": {"method": "r²SCAN", "program": "our DFT code", "energy_above_hull_meV_per_atom": 28, "magnetic_order": "ferrimagnetic"}, "run_times": {"this_property": ["Our DFT code, r²SCAN single point with Bader charges (8 atoms, 800 k-points, spin-polarised): 72 s on 4 vCPUs (AMD EPYC)."]}}